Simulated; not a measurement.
{"formula": "YPd2Au5", "space_group": "Pbam", "property": "relaxed structure and formation energy", "method": {"name": "r²SCAN", "program": "dft", "known_error": "On alloys and other crystals with few anions or none in our tests, it missed measured formation enthalpies by 0.05 eV per atom and volumes by 1.5% on average. Its competing phases and elements may have used any of our builds. Put on one zero, their energies agreed within 0.13 meV per atom in nine of ten, but about one magnetic run in fifty ended in another state."}, "notes": ["A learned potential took the relaxation's first steps, and DFT finished it. No distortion of lower symmetry was looked for, except any that an order of spins or orbitals brings, so the crystal may be unstable against one.", "The values with spin–orbit coupling rest on a further run, with no atom moved. All the others leave it out.", "The hull is built from a list of measured and predicted phases of these elements, in the same method. Most of those were relaxed by a learned potential and then loosely by DFT, which in a few left the potential's cell as it was.", "In our tests the cohesive energies of 22 transition metals missed by 0.4 eV per atom on average, and a compound carries its elements' errors in proportion.", "The states at the Fermi level are averaged over about 0.1 eV.", "A label such as Au1 counts that element's sites, in the structure's order.", "The formation energy is relative to hcp Y (ferromagnetic in r²SCAN, unlike the real metal; the moments lower that metal by about 40 meV per Y atom), fcc Pd (ferromagnetic in r²SCAN, unlike the real metal; the moments lower that metal by about 10 meV per Pd atom) and fcc Au.", "Our list of phases has no other structure of this formula, so none was compared."], "structure": {"cell": {"a": 5.851, "b": 11.697, "c": 4.162}, "sites": [["Y", "2a", 0, 0, 0], ["Pd", "4h", 0.2458, 0.376, 0.5], ["Au", "2c", 0, 0.5, 0], ["Au", "4g", -0.0013, 0.2495, 0], ["Au", "4h", 0.2446, 0.629, 0.5]], "relaxed_in": "r²SCAN", "before_relaxation": {"source": "a calculated one from the Alexandria database", "space_group": "Pbam", "cell": {"a": 5.886, "b": 11.808, "c": 4.209}, "sites": [["Y", "2a", 0, 0, 0], ["Pd", "4h", 0.2471, 0.3756, 0.5], ["Au", "2c", 0, 0.5, 0], ["Au", "4g", 0.0007, 0.2495, 0], ["Au", "4h", 0.2444, 0.6282, 0.5]]}}, "values": {"formation_energy_eV_per_atom": -0.459, "energy_above_hull_meV_per_atom": 15, "cohesive_energy_eV_per_atom": 4.14, "band_gap_eV": 0.0, "states_at_fermi_level_per_eV_per_atom": 0.26, "unenhanced_sommerfeld_coefficient_mJ_per_K2_per_mol_of_atoms": 0.61, "density_g_per_cm3": 15.0, "volume_Å3_per_atom": 17.8, "magnetic_order": "none", "formation_energy_with_spin_orbit_eV_per_atom": -0.461, "band_gap_with_spin_orbit_eV": 0.0, "states_at_fermi_level_with_spin_orbit_per_eV_per_atom": 0.27, "dimensions_of_bonding": 3, "is_polar": false, "nearest_neighbours_Å": {"Pd–Au": 2.87, "Au–Au": 2.89, "Y–Au": 2.92}, "neighbours": {"Y": "8 Au (2 at 2.92, 2 at 2.93 and 4 at 2.97 Å) and 4 Pd at 2.94 Å [cuboctahedron]", "Pd": "10 Au at 2.87 to 2.98 Å and 2 Y at 2.94 Å [cuboctahedron]", "Au1": "4 Pd at 2.92 Å, 2 Y at 2.93 Å and 6 Au (2 at 2.93 and 4 at 2.94 Å) [cuboctahedron]", "Au2": "7 Au (2 at 2.89 and 5 at 2.93 Å), 1 Y at 2.92 Å and 4 Pd (2 at 2.93 and 2 at 2.95 Å) [cuboctahedron]", "Au3": "4 Pd at 2.87 to 2.98 Å, 6 Au (2 at 2.89, 2 at 2.93 and 2 at 2.94 Å) and 2 Y at 2.97 Å [cuboctahedron]"}, "lowest_mixture_of_other_formulas": [{"formula": "YPd2Au3", "space_group": "Imm2", "share_of_atoms": 0.583, "formation_energy_eV_per_atom": -0.63, "structure_is_by_analogy": true}, {"formula": "PdAu3", "space_group": "I4/mmm", "share_of_atoms": 0.222, "formation_energy_eV_per_atom": -0.092, "structure_is_from": "the Materials Project"}, {"formula": "YAu6", "space_group": "P4_2/ncm", "share_of_atoms": 0.194, "formation_energy_eV_per_atom": -0.448, "structure_is_by_analogy": true}], "energy_above_that_mixture_meV_per_atom": 15}, "notes_on_the_results": {"notes": ["The relaxed crystal is itself among the listed phases, one from Alexandria.", "No lower state came from starting with parallel spins.", "Its electrons could fill whole bands, but these overlap the next by at least 1.16 eV."]}, "run_times": {"relaxation_and_ground_state": ["The learned potential PET-MAD, first guess at the structure, which DFT may not use (16 atoms): 11 s on 4 vCPUs (AMD EPYC).", "r²SCAN single point, 2 runs (16 atoms): 11 s (120 k-points, light settings) and 15 s (32 k-points, spin-polarised) on 4 vCPUs (AMD EPYC).", "r²SCAN single point, 3 runs (16 atoms): from 10 s (120 k-points, spin-polarised, light settings) to 16 s (288 k-points) on 16 vCPUs, summing to 39 s.", "r²SCAN relaxation, 2 runs (16 atoms): 16 s (140 k-points, 5 steps) and 26 s (288 k-points, 4 steps) on 16 vCPUs (AMD EPYC).", "r²SCAN single point with band energies (16 atoms, 180 k-points, bands at 156 k-points): 25 s on 16 vCPUs (AMD EPYC).", "r²SCAN single point with density of states (16 atoms, 64 k-points, 512-point k-mesh for the density of states): 30 s on 16 vCPUs (Intel Xeon).", "r²SCAN+SOC single point with density of states (16 atoms, 64 k-points, 512-point k-mesh for the density of states): 75 s on 16 vCPUs (Intel Xeon).", "Together these used 59 vCPU-minutes."]}}